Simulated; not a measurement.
{"formula": "InBO3", "space_group": "R-3c", "property": "effective masses", "method": {"name": "r²SCAN without spin–orbit coupling or phonons, as the bare bands' conductivity masses, averaged over each edge's carriers at 300 K", "program": "The DFT code and BoltzTraP2 26.3.1", "known_error": "In our tests against HSE06 with spin–orbit coupling, r²SCAN's mean masses were 8% off for the electrons of 12 semiconductors and 13% off for the holes of nine, which were mostly too light."}, "notes": ["A carrier's mass is the harmonic mean over directions.", "The distance to the next band is the least at one k-point, among the states within 0.1 eV of the edge.", "Coordinates of k are in the reciprocal axes of the conventional cell.", "The remaining notes are on the crystal's structure and ground state.", "The gap in r²SCAN is typically 20 to 30% too narrow, by our tests."], "structure": {"cell": {"a": 4.841, "c": 15.513}, "sites": [["In", "6b", 0, 0, 0], ["B", "6a", 0, 0, 0.25], ["O", "18e", 0.2844, 0, 0.25]], "relaxed_in": "r²SCAN", "starting_structure": "a measured one from the Crystallography Open Database"}, "values": {"electron_mass_mₑ": 0.45, "electron_masses_by_direction_mₑ": {"in the ab plane": 0.4, "along c": 0.64}, "electron_density_of_states_mass_mₑ": 0.46, "effective_density_of_conduction_states_at_300_K_per_cm3": 7.8e+18, "conduction_bottom_at": "Γ", "distance_to_the_next_conduction_band_eV": 3.39, "hole_mass_mₑ": 1.8, "hole_masses_by_direction_mₑ": {"in the ab plane": 1.4, "along c": 4.0}, "hole_density_of_states_mass_mₑ": 6.5, "effective_density_of_valence_states_at_300_K_per_cm3": 4.2e+20, "valence_top_at": "zone-boundary point k = (0, 0.5, 1)", "distance_to_the_next_valence_band_eV": 0.19}, "ground_state": {"method": "r²SCAN", "program": "dft", "energy_above_hull_meV_per_atom": 0, "magnetic_order": "none"}, "run_times": {"this_property": ["r²SCAN single point with band energies, 2 runs (10 atoms, 108 k-points): 4 s (bands at 72 k-points) and 4 s (bands at 107 k-points) on 4 vCPUs (AMD EPYC).", "r²SCAN single point with band energies, 4 runs (10 atoms, 108 k-points): from 3 s (bands at 293 k-points) to 5 s (bands at 320 k-points) on 16 vCPUs (AMD EPYC), summing to 16 s.", "BoltzTraP2, band interpolation and Boltzmann transport (10 atoms, 3 bands, 690 irreducible k-points): 45 s on 4 vCPUs (AMD EPYC).", "Together these used 7.8 vCPU-minutes."]}}